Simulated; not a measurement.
{"formula": "Ca3C3Te", "space_group": "P-6m2", "property": "electric field gradients and quadrupole couplings", "method": {"name": "r²SCAN", "program": "dft", "known_error": "In our tests on 74 crystals, 83 quadrupole couplings of various elements lay typically 10% from the measured ones, and within 25% four times in five, though small ones can be far off."}, "notes": ["The gradients are for atoms at rest. Vzz is the tensor's principal value of largest size. A coupling is the size of eQVzz/h, for the isotope's tabulated quadrupole moment Q (Stone, IAEA, INDC(NDS)-0833, 2021). A site's number counts its element's sites in the structure's order.", "Spin–orbit coupling is left out, which can move the gradients at and beside Te. In our tests it moved some heavy elements' by next to nothing, and Bi's in Bi₂Se₃ by over half.", "The remaining notes are on the crystal's structure and ground state.", "With spin–orbit coupling a gap in r²SCAN is usually too narrow, so it needn't be nearer the real one than the gap without."], "caution": "The crystal's structure or ground state is in some doubt; see the notes after the results.", "structure": {"cell": {"a": 4.157, "c": 9.571}, "sites": [["Ca", "1a", 0, 0, 0], ["Ca", "2h", "1/3", "2/3", 0.2929], ["C", "1e", "2/3", "1/3", 0], ["C", "2i", "2/3", "1/3", 0.1391], ["Te", "1b", 0, 0, 0.5]], "relaxed_in": "r²SCAN", "starting_structure": "a calculated one from the Open Quantum Materials Database"}, "values": {"sites": {"Ca1": {"Vzz_1e21_V_per_m2": -0.57, "asymmetry": 0.0, "Vzz_axis": "along c", "isotope": "43Ca", "quadrupole_coupling_size_MHz": 0.558, "highest_NQR_line_MHz": 0.12}, "Ca2": {"Vzz_1e21_V_per_m2": 0.23, "asymmetry": 0.0, "Vzz_axis": "along c", "isotope": "43Ca", "quadrupole_coupling_size_MHz": 0.231, "highest_NQR_line_MHz": 0.049}, "C1": {"Vzz_1e21_V_per_m2": -4.32, "asymmetry": 0.0}, "C2": {"Vzz_1e21_V_per_m2": -1.73, "asymmetry": 0.0}, "Te": {"Vzz_1e21_V_per_m2": 11.9, "asymmetry": 0.0}}}, "ground_state": {"method": "r²SCAN", "program": "dft", "energy_above_hull_meV_per_atom": 116, "magnetic_order": "none"}, "notes_on_the_results": {"notes": ["The remaining notes are on the crystal's structure and ground state.", "Without spin–orbit coupling, a narrow gap in r²SCAN of a compound of Sb, Te, Hg or Tl can be too wide as well as too narrow."]}, "run_times": {"this_property": ["r²SCAN single point with electric field gradients (7 atoms, 324 k-points): 7 s on 4 vCPUs (AMD EPYC)."]}}